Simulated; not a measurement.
{"formula": "BiMgCo3O8", "space_group": "R-3m", "property": "magnetic ground state among collinear orders", "method": {"name": "r²SCAN+U (U = 2.3 eV on Co)", "program": "dft", "known_error": "On oxides and halides with a U in our tests, it told rightly whether a magnet has a net moment or is an antiferromagnet in 158 of 184, missed measured ordered moments by 0.3 μB on average, and gave an order to 10 of 11 that really have none. Its competing phases and elements may have used any of our builds. Put on one zero, their energies agreed within 0.13 meV per atom in nine of ten, but about one magnetic run in fifty ended in another state."}, "notes": ["The values leave out spin–orbit coupling.", "In a compound of low-spin Fe, Co or Ni without moments, the gap in r²SCAN+U can be too wide as well as too narrow."], "caution": "Some of these results are doubtful; see the notes after them.", "structure": {"cell": {"a": 5.706, "c": 15.498}, "sites": [["Bi", "3a", 0, 0, 0], ["Mg", "3b", 0, 0, 0.5], ["Co", "9d", 0.5, 0, 0.5], ["O", "6c", 0, 0, 0.229], ["O", "18h", 0.1552, 0.8448, 0.0993]], "relaxed_in": "r²SCAN+U (U = 2.3 eV on Co)", "starting_structure": "a calculated one from the Materials Project"}, "values": {"magnetic_order": "none", "kind_of_order_is_decided_in_this_method": true, "net_moment_μB_per_formula_unit": 0.0, "list_of_orders": [{"order": "no moments", "energy_meV_per_magnetic_atom": 0}, {"order": "parallel spins (3.0 μB on Co)", "energy_meV_per_magnetic_atom": 1153}]}, "ground_state": {"method": "r²SCAN+U", "program": "dft", "energy_above_hull_meV_per_atom": 86}, "notes_on_the_results": {"notes": ["By their coarse meshes of k-points, the list's energies can be several meV off.", "Learned potentials relaxed some other structures of this formula and put them higher, and DFT didn't calculate them, so one may still be lower.", "This is the lowest state found from seven collinear starts. The list's distances and energies, per Co, are from rougher runs with fewer k-points, on the structure relaxed from parallel spins. With the two compared states relaxed and with the full k-points, this state lies 670 meV per Co below parallel spins.", "A run that starts from free atoms' orbitals, with high parallel spins, ends instead in a metal with moments of 2.6 μB. That lies 231 meV per atom above the lowest state that a search of the orbitals finds, with both on a starting guess that a learned potential had relaxed and DFT hadn't."]}}